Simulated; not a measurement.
{"title": "Selective deposition: a molecule's loss from a full layer of butanal on bare Co(0001), by heat", "notation": "A star marks what is bound to the surface. Where an atom or a bond is called the face's, it may be the layer's.", "scope": "Only a few sorts of loss were searched, and “the by-product” is whatever leaves the layer. The molecule's going back as it came isn't among them. What a scission leaves on the metal wasn't followed further. No other isomer of what leaves was searched.", "series": [{"series": "Selective deposition: a molecule's loss from a layer of butanal on each surface, by heat", "what_changes": "the surface"}, {"series": "Selective deposition: a molecule's loss from a layer of each inhibitor on bare Co(0001), by heat", "what_changes": "the inhibitor"}], "method": {"slab": "The slab was cut from the bulk crystal, with 4 atomic layers. The lowest 2 are held at the bulk's places. Its pattern was then repeated in a wider cell. It carries a layer of C₄H₇O from butanal, held by C–Co and O–Co bonds (butanal → C₄H₇O* + ½ H₂), with 9 in the cell, or 6.1 per nm². Learned potentials proposed that packing, and it's full by our own criterion. For each sort of loss up to three molecules were tried, from the half that the potential finds better held (or the nearest pairs, for a disulfide), and the easiest is given. A weaker one may go sooner, and the last ones later. For this record DFT relaxed all but the 56 held atoms of the slab's 220 (Co₁₁₂C₃₆H₆₃O₉), in a periodic cell of 13.03 by 13.03 Å at 120° (1.47 nm²) that is 27.5 Å high.", "dft": "Plane-wave PAW DFT in our DFT code, with a cutoff of 540 eV (around which the plane waves fade out), a 2×2 mesh of k-points shifted from Γ by 0.5 and 0.5 of a step, Gaussian smearing of 0.2 eV and a dipole correction. Structures were converged on r²SCAN+rVV10's own forces, to 0.03 eV/Å unless a doubt says otherwise, by our optimiser, in which a learned potential only chooses the next point. Each energy is then a single point with a search for lower electronic states, magnetic ones included. That search keeps the slab's magnetic order.", "search_for_reactions": "The sorts of reaction were chosen by rule, from the molecule's groups and the face's sites. Each was searched with the potential PET-MAD (PET-MAD-S 1.6, learned from r²SCAN without spin), with D3(BJ) added, from many conformers at a few sites of each kind, by climbing from half-made bonds and by driving them. DFT followed the likeliest paths of the likeliest sorts, going by their tops and by how firmly their products are held. A product is its own path's, and a lower one may lie at another site. A saddle has a negative curvature in DFT, and was followed down on both sides. No barrier was searched for between the layer and a path's own start. A lower path, or another reaction altogether, may exist.", "warnings": "The optimiser's points go through the program's interface for dynamics, which can warn of a trajectory's energy whenever the search jumps to an unrelated structure. A real change of electronic state at a given structure shows against its single point, and is then listed as a doubt.", "states": "All of these are r²SCAN+rVV10's, unless a key names another method. An atom's number is its place in the cell, and a bonded neighbour is any atom within about 1.3 times the sum of the covalent radii, which at a saddle can be a mere contact. Energies count from the surface before the step, with any arriving gas far away. An imaginary wavenumber is from DFT's curvature along a direction that the optimiser's model gave, so its size is a lower limit. Atoms' moments are Hirshfeld's. The dipole is the whole cell's, and is positive where its positive end is on top. Lists of vibrations hold the other atoms still, and so can give a smaller imaginary one. Positions are those of the molecule and the atoms that hold it, with the vacuum along +z."}, "known_errors": ["This method's transition states missed our check against measurements: r²SCAN+rVV10 put 18 of 19, mostly of small molecules on silicon and metals, lower against the gas than experiments do, and was off by 0.38 eV on average (76% of their mean size, or 3.7 decades in a rate at 250 °C), and rev-vdW-DF2 by 0.30 eV (59%). A second check judged r²SCAN+rVV10's mean errors by pass marks that we fixed beforehand. Its measurements are mostly of small molecules, and its desorptions mostly of weakly bound ones, near 200 K. The 55 free-energy barriers to desorption from metals were 22% off, mostly too high, which passes, but is no better than guessing one value for all (rev-vdW-DF2 was 30% off, mostly too low, and misses). Without Au and Ag r²SCAN+rVV10's error is 32%, which would miss. The 31 on bare oxides and graphite were 18% off, which passes (rev-vdW-DF2 was 29% off, and misses). The 20 prefactors of desorption were 1.5 decades off, mostly too high, which only just passes, but is no better than guessing one value for all. The 16 free-energy barriers to a first reaction on metals were 26% off, mostly too low, which misses (rev-vdW-DF2 was 26% off, mostly too low, and misses). The 14 free-energy barriers to a layer's decomposition on metals were 51% off, mostly too high, which misses, and is no better than guessing one value for all (rev-vdW-DF2 was 50% off, and misses). The worst was four times too high, in a perfect layer that left its fragments no free site, and 3 more layers gave no value. The 10 chances that a precursor reacts at a collision were 4.2 decades off, too high in 8, which misses, and is no better than guessing one value for all (rev-vdW-DF2 was 4.0 decades off, too high in 8, and misses). About half of those references are our estimates from the dose that saturates a face, whereas the calculation is for its best site. The 12 chances that H₂ or CH₄ reacts at a collision with a metal were 1.6 decades off, too high in 12, which passes (rev-vdW-DF2 was 1.0 decades off, too high in 10, and passes). The 43 full layers' densities were 27% off, which misses. On metals the outcome was right for 42 of 43 molecules that react on heating, and 18 of 27 that leave whole, which misses. Another 5 of its slowest cases hadn't ended. No rate was checked for a precursor of Mo, Ru or Hf, on a native oxide, or for any precursor on a layer.", "Four cases with cobalt's spin, three of them on its oxide, were repeated in VASP as r²SCAN+rVV10 single points. Of their 14 energies, 12 agree within 0.03 eV (by 1% of their mean size, on average). The other two are 0.4 and 1.1 eV higher in VASP (32% and 24%), which kept another spin in the first, and probably another electronic state in the second. Two repeats on the metal didn't finish.", "Outside the rates, energies are electronic ones, extrapolated to no smearing, with no zero-point, thermal or entropy terms and no spin–orbit coupling. They hold for this slab and coverage, and the slab's size wasn't varied for this case.", "The layer is one small, perfect patch, and its neighbours' rearranging adds noise to every energy. A molecule beside a gap, a step or an earlier loss may go much sooner. One that has made further bonds to the face or to its neighbours, which this layer leaves out, may go much later.", "These are calculated steps on ideal slabs, and no forecast of whether or where a film grows, even where the methods agree. A rule that we built on such steps called 22 of 50 published cases of selective deposition rightly (44%), where always saying “no selectivity” gets 25."], "doubts": ["Some of these results are doubtful; see the notes after them."], "reactions": [{"sort": "C–C scission", "equation": "C₄H₇O* → C₃H₇* + CO*", "reacting_bonds": {"where_the_path's_search_began": "with the C brought to a Co atom bonded to one C and nine Co, for the second molecule that was tried", "bonds_to_break": ["C116–C115"], "pairs_that_the_search_drew_together": ["C115–Co91"]}, "outcome": "One saddle was found on the path.", "doubts": ["Some of these results are doubtful; see the notes after them."], "values": [{"quantity": "energy of the highest saddle, from the surface before it", "eV": {"r²SCAN+rVV10": 1.16, "optB88-vdW": 0.86, "rev-vdW-DF2": 0.81, "RPBE": 1.0}}, {"quantity": "reaction energy with all the products on the surface, from the surface before it", "eV": {"r²SCAN+rVV10": 0.63, "optB88-vdW": 0.33, "rev-vdW-DF2": 0.26, "RPBE": 0.5}}], "states": [{"state": "the path's start", "is": "a minimum", "energy_eV": 0.26, "lengths_Å": {"C116–C115": 1.52, "C115–Co91": 2.59}, "other_bonds_since_the_reactants": "Co87–C116 formed, and Co85–O213 parted"}, {"state": "the saddle", "is": "a saddle", "energy_eV": 1.16, "lengths_Å": {"C116–C115": 2.09, "C115–Co91": 2.27}, "imaginary_wavenumber_per_cm": 283, "bonded_neighbours_Å": {"Co91": "C116 1.83, C115 2.27, 9 Co at 2.44 to 2.61", "C115": "H123 1.09, H124 1.09, C114 1.51, Co91 2.27", "C116": "O117 1.22, Co91 1.83, Co87 1.95, Co90 2.03"}, "bader_charges_e": {"Co91": 0.18, "C115": -0.17, "C116": 0.53}, "moments_muB": {"cell": 197.5, "Co91": 1.37, "C115": -0.01, "C116": -0.06}, "work_function_eV": 3.68, "dipole_e_Å": 1.19, "other_bonds_since_the_reactants": "Co87–C116 and Co90–C116 formed, and Co85–O213 parted"}, {"state": "the path's end", "is": "a minimum", "energy_eV": 0.63, "lengths_Å": {"C116–C115": 2.69, "C115–Co91": 2.15}, "bonded_neighbours_Å": {"Co91": "C116 1.96, C115 2.15, 9 Co at 2.37 to 2.59", "C115": "H124 1.09, H123 1.11, C114 1.53, Co91 2.15, Co106 2.26", "C116": "O117 1.20, Co90 1.91, Co87 1.93, Co91 1.96"}, "bader_charges_e": {"Co91": 0.22, "C115": -0.31, "C116": 0.54}, "moments_muB": {"cell": 197.33, "Co91": 1.5, "C115": 0.0, "C116": -0.09}, "work_function_eV": 3.74, "dipole_e_Å": 1.14, "other_bonds_since_the_reactants": "Co87–C116, Co90–C116 and Co106–C115 formed, and Co85–O213 and Co90–O117 parted"}], "vibrations_at_its_top": {"method": "r²SCAN+rVV10, harmonic, with imaginary wavenumbers written as negative", "moving_atoms": "C2H2CoO", "zero_point_energy_less_the_reactants_eV": -0.08, "wavenumbers_per_cm": [3109, 3062, 1553, 1421, 1122, 1050, 758, 717, 499, 446, 367, 346, 255, 223, 211, 197, 185, -248]}, "positions_Å": {"the saddle": "Co87 -2.32 6.69 12.22; Co90 -0.45 5.05 11.94; Co91 -0.01 7.55 12.26; C114 0.73 7.51 15.54; C115 -0.16 8.08 14.46; C116 -0.81 6.38 13.42; O117 -0.61 5.46 14.19; H123 0.13 9.10 14.22; H124 -1.20 8.14 14.80", "the path's end": "Co87 -2.33 6.66 12.23; Co90 -0.45 5.08 11.94; Co91 -0.04 7.53 12.23; Co106 0.46 9.85 12.16; C114 0.95 8.20 15.08; C115 -0.04 8.70 14.03; C116 -0.88 6.22 13.42; O117 -0.72 5.97 14.58; H123 -0.04 9.81 14.07; H124 -1.06 8.47 14.36"}, "notes_on_the_results": {"doubts": ["By the path's start, Co85–O213 parted too. The energies include that."]}}], "rates": {"about": "Rates are by transition-state theory, from each named method's energies on r²SCAN+rVV10's structures, with a value for each temperature. The spread is the range of the methods' logarithms. rev-vdW-DF2 and optB88-vdW are close kin, so their agreement shows little. Gases are ideal, with their translation, rigid rotation, symmetry number and spin. Calculated vibrations are r²SCAN+rVV10's harmonic ones, of the whole molecule and of the surface's light atoms that it engages. A small imaginary one counts as real, and any under 50 cm⁻¹ is raised to that. Estimated vibrations come from a rule of ours, which turns a gas's rigid motions into soft vibrations and is fitted to calculated ones, so their prefactors are only typical ones. On 919 calculated states, most of them outside that fit, it misses the free energy's thermal part by 12% on average (about 13-fold in a rate at 280 °C), and by far more with bulky ligands, so it's shifted to match a like calculated state where there is one. “At once” marks a constant over kT/h, about 10¹³ s⁻¹, where this theory fails and no spread is given. A reaction's rate is how fast an unreacted site is converted for good, if that were its only reaction. A product can fall back until its by-product leaves, or until a further step uses it up, which is assumed to take a second. Only the time that a site spends unreacted is counted, so a rate can exceed that step's. Tunnelling, other conformers and a weakly bound molecule's free gliding are left out, so the spread isn't the whole error. These are single steps on an ideal face, and not rates of growth.", "celsius": [150, 250, 350, 450], "reactions": [{"equation": "C₄H₇O* → C₃H₇* + CO*", "note": "By r²SCAN+rVV10 at 150 °C its product mostly falls back, so its rate rests on the assumed further step, and would be higher if that is quicker, as when its parts move apart on the metal or one of them desorbs.", "vibrations": "calculated and estimated", "over_its_transition_state": {"log10_prefactor_per_second_at_250_C": 13.3, "arrhenius_activation_energy_eV_at_250_C": {"r²SCAN+rVV10": 1.12, "rev-vdW-DF2": 0.77, "optB88-vdW": 0.83}, "log10_rate_constant_per_second": {"r²SCAN+rVV10": [0.0, 2.5, 4.3, 5.5], "rev-vdW-DF2": [4.1, 5.9, 7.1, 8.0], "optB88-vdW": [3.5, 5.4, 6.6, 7.6], "spread": [4.1, 3.4, 2.8, 2.5]}}, "log10_reverse_rate_constant_per_second": {"r²SCAN+rVV10": [6.7, 8.0, 8.9, 9.5], "rev-vdW-DF2": [6.5, 7.8, 8.7, 9.4], "optB88-vdW": [6.6, 7.9, 8.8, 9.5], "spread": [0.2, 0.2, 0.2, 0.1]}, "log10_rate_of_first_reaching_its_product_per_site_per_second": {"r²SCAN+rVV10": [0.0, 2.5, 4.3, 5.5], "rev-vdW-DF2": [4.1, 5.9, 7.1, 8.0], "optB88-vdW": [3.5, 5.4, 6.6, 7.6], "spread": [4.1, 3.4, 2.8, 2.5]}, "log10_rate_per_site_per_second": {"r²SCAN+rVV10": [-6.7, -5.4, -4.6, -4.0], "rev-vdW-DF2": [-2.3, -1.9, -1.6, -1.4], "optB88-vdW": [-3.1, -2.5, -2.2, -1.9], "spread": [4.4, 3.5, 3.0, 2.6]}}]}, "notes_on_the_results": {"doubts": ["In C₄H₇O* → C₃H₇* + CO* nothing was followed to the gas. Its products lie where the path ended, which may be far above their lowest places. So the molecule may decompose nearly as fast as it crosses that top."]}, "run_times": ["r²SCAN+rVV10 relaxation in our DFT code, with the learned potential PET-MAD choosing the steps, 2 runs (220 atoms): 1,058 to 1,364 s each on 32 vCPUs (AMD EPYC).", "r²SCAN+rVV10 single point in our DFT code, with a search for lower electronic states, 5 runs (220 atoms): 510 to 2,406 s each on 32 vCPUs (AMD EPYC, Intel Xeon).", "search for the step's paths with the learned potential PET-MAD and D3(BJ) (220 atoms): 4,799 s on 32 vCPUs (Intel Xeon).", "r²SCAN+rVV10 search for saddles and their ends in our DFT code, with the learned potential PET-MAD choosing the steps (220 atoms): 6,786 s on 32 vCPUs (AMD EPYC).", "rev-vdW-DF2 single point in our DFT code, with a search for lower electronic states (220 atoms): 243 s on 32 vCPUs (AMD EPYC).", "optB88-vdW single point in our DFT code, with a search for lower electronic states (220 atoms): 324 s on 32 vCPUs (Intel Xeon).", "RPBE single point in our DFT code, with a search for lower electronic states (220 atoms): 283 s on 32 vCPUs (AMD EPYC).", "rev-vdW-DF2 single points on 2 structures in our DFT code, with a search for lower electronic states (220 atoms): 775 s on 32 vCPUs (AMD EPYC).", "optB88-vdW single points on 2 structures in our DFT code, with a search for lower electronic states (220 atoms): 812 s on 32 vCPUs (AMD EPYC).", "RPBE single points on 2 structures in our DFT code, with a search for lower electronic states (220 atoms): 671 s on 32 vCPUs (Intel Xeon).", "r²SCAN+rVV10 force constants by finite differences in our DFT code, 2 runs (220 atoms): 3,112 to 4,609 s each on 32 vCPUs (AMD EPYC, Intel Xeon)."]}